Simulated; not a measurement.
{"formula": "VFeCoSn", "space_group": "F-43m", "property": "plasma frequency and Fermi velocity", "method": {"name": "r²SCAN", "program": "The DFT code and BoltzTraP2 26.3.1", "known_error": "In our tests on 28 metals, its plasma frequencies missed the measured ones by 13% in the median and were mostly too high, most of all in the magnets Fe and FeSn, at 1.7 and 2.6 times the measured."}, "notes": ["BoltzTraP2 interpolated the bands from 145 irreducible k-points. The sums over the Fermi surface are at 300 K, without spin–orbit coupling. The plasma frequency is Drude's, unscreened. All electrons are taken to have one mean free path λ, which isn't calculated. Correlations that make electrons heavier are left out.", "These are the figures of the magnetic order that is given, and can change much with that order.", "The remaining notes are on the crystal's structure and ground state.", "r²SCAN puts the magnetic metals Cr, Fe and Co too low in energy beside many of their compounds, so one that has been made can seem unstable, most of all where that element is among its competing phases. r²SCAN puts grey tin, the reference for Sn, about 0.1 eV per atom too far below white tin, the metal (against the real difference in Mehl et al., arXiv:2010.07168). So a metal's formation energy can be about 0.1 eV too high for each Sn atom, as our fit to measured intermetallics also finds, with a wide scatter. That changes its energy above the hull only where elemental Sn is a competing phase.", "r²SCAN can give a metal moments that are too large, or that the real one lacks, and can choose the wrong order."], "caution": "The crystal's structure or ground state is in some doubt; see the notes after the results.", "values": {"plasma_frequency_eV": 2.72, "rms_fermi_velocity_1e5_m_per_s": 2.87, "resistivity_times_mean_free_path_1e-16_ohm_m2": 21.3, "spin_polarisation_of_current_percent": 71}, "structure": {"cell": {"a": 5.997}, "sites": [["V", "4a", 0, 0, 0], ["Fe", "4c", 0.25, 0.25, 0.25], ["Co", "4d", 0.75, 0.75, 0.75], ["Sn", "4b", 0.5, 0.5, 0.5]], "relaxed_in": "r²SCAN", "starting_structure": "a calculated one from the Alexandria database"}, "ground_state": {"method": "r²SCAN", "program": "dft", "energy_above_hull_meV_per_atom": 186, "magnetic_order": "ferrimagnetic", "kind_of_order_is_decided_in_this_method": false}, "notes_on_the_results": {"notes": ["The mean plasma frequency is 2.52 eV for the majority spin and 1.03 eV for the minority spin, which add in squares. In these sums the two spins have 0.23 and 0.23 states per eV and atom, with root-mean-square velocities of 3.73 and 1.55 × 10⁵ m/s. With one relaxation time, the current's spin polarisation is 71%, in favour of the majority spin.", "The remaining notes are on the crystal's structure and ground state.", "The magnetic order is undecided, since the lowest states are too close to rank with confidence."]}, "run_times": {"this_property": ["r²SCAN single point with band energies, 3 runs (4 atoms, 16×16×16 k-mesh, spin-polarised): from 27 s (bands at 145 k-points) to 44 s (bands at 320 k-points) on 4 vCPUs (AMD EPYC), summing to 1.7 min.", "BoltzTraP2, band interpolation and Boltzmann transport, 2 runs (4 atoms, 8 bands): 6 s (56 irreducible k-points) and 6 s (145 irreducible k-points) on 4 vCPUs (AMD EPYC).", "Together these used 7.5 vCPU-minutes."]}}